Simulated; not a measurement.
{"formula": "ZnInGaO4", "space_group": "R3m", "property": "a dopant's or impurity's charge states, levels and formation energy", "of": {"defect": "La on In's site"}, "series": ["Guests on In's site in ZnInGaO4 (R3m)", "La on In's site in different crystals"], "results": {"r²SCAN": {"method": {"name": "r²SCAN supercell at one k-point, searched from several starting structures in PBEsol, corrected for its size, and set against HSE06's band edges, with the energies of the states that are stable or nearly so from a larger supercell of 175 atoms", "program": "VASP 6.6.1 for the supercells and the alignment of the band edges, and our DFT code for the host's permittivities, gap in HSE06 and competing phases, with our own scripts for the search, the relaxations and the size correction", "known_error": "As it's run here, against 16 measured levels of s and p elements on a site (12 in Si or Ge), this method was 0.09 eV off on average, or 7% of the gap (34% at worst), where guessing mid-gap is 31% off. That passed our mark. It gave no value for 2 more. The tests of the method as it's run here weren't blind: the calculation, and our rules for which values count, were refined after results on those cases had been seen, though nothing was fitted to them. Formation energies were checked only for 8 interstitial 3d metals in Si, and were 0.43 eV (16%) from measured ones on average, and mostly too low.", "formation_energies": "They are VASP's, all raised by 0.08 eV, which is our DFT code's difference from it on single points at a charge of 0, each with its own elements. That is because VASP's PAW files here are lighter."}, "values": {"host_band_gap_in_HSE06_eV": 3.03, "stable_charges": [0], "transition_levels": [], "formation_energy_with_fermi_level_at_valence_band_top_eV": {"0": 1.32}, "formation_energy_with_fermi_level_in_mid_gap_eV": 1.32, "growth_for_these_energies": {"favours_the_defect": "most", "chemical_potentials_from_elements_at_0_K_eV": {"La": -7.9, "In": -2.98}, "in_equilibrium_with": ["the phases into which the crystal would decompose, in its place", "solid ZnO from the Materials Project", "solid In₂O₃ from the Materials Project", "solid ZnGa₂O₄ from the Materials Project", "solid La₃In₂Ga₃O₁₂ from the Materials Project"]}}, "bader_charges": {"method": "Bader's partition of r²SCAN's density in our DFT code, on VASP's structures and spins, in units of e. They are usually much smaller than formal charges.", "by_the_cell's_charge": {"0": {"guest": 2.14, "atom_that_it_replaces": 1.96, "nearest_neighbours": [{"element": "O", "count": 7, "mean_charge": -1.33, "in_the_perfect_crystal": -1.31}]}}}, "second_code": {"method": "Our DFT code repeated the stable states in r²SCAN as single points on VASP's structures and spins, with its own PAW files and its own energies of the elements. It then searched each for a lower electronic state, with the spin free and the atoms held. The structures, the band edges, any change in a larger supercell and any hydrogen-like estimate are taken from the first calculation, so those aren't checked. For a localised carrier only the closed shell at its structure was repeated, since its energy is taken from that.", "formation_energy_from_the_elements_in_mid_gap": {"VASP_eV": -3.68, "dft_eV": -3.6, "difference_as_percent": 2.2}, "search_by_charge": {"0": "It found no state more than 0.05 eV lower."}}}, "HSE06": {"method": {"name": "HSE06 supercell at one k-point, with the atoms relaxed from where r²SCAN left them after a search in PBEsol, and also from where the other hybrid did, and corrected for its size, with r²SCAN's changes of energy in a larger supercell of 175 atoms", "program": "Our DFT code, after the semilocal runs in VASP 6.6.1, with our own scripts for the search, the relaxations and the size correction", "known_error": "As it's run here, against 18 measured levels of s and p elements on a site (13 in Si or Ge), this method was 0.08 eV off on average, or 9% of the gap (36% at worst), and mostly too high, where guessing mid-gap is 32% off. That passed our mark. The tests of the method as it's run here weren't blind: the calculation, and our rules for which values count, were refined after results on those cases had been seen, though nothing was fitted to them."}, "values": {"stable_charges": null, "transition_levels": null}}, "DD-RSH-CAM": {"method": {"name": "DD-RSH-CAM supercell at one k-point, with the atoms relaxed from where r²SCAN left them after a search in PBEsol, and corrected for its size, with r²SCAN's changes of energy in a larger supercell of 175 atoms", "program": "Our DFT code, after the semilocal runs in VASP 6.6.1, with our own scripts for the search, the relaxations and the size correction", "known_error": "As it's run here, against 16 measured levels of s and p elements on a site (13 in Si or Ge), this method was 0.10 eV off on average, or 10% of the gap (42% at worst), and mostly too high, where guessing mid-gap is 31% off. That passed our mark. It gave no value for 2 more. The tests of the method as it's run here weren't blind: the calculation, and our rules for which values count, were refined after results on those cases had been seen, though nothing was fitted to them."}, "values": {"host_band_gap_eV": 4.49, "stable_charges": null, "transition_levels": [{"charges": "+1/0", "above_valence_band_eV": null, "below_conduction_band_eV": null}]}}}, "formation_energy_from_the_elements_in_mid_gap": {"about": "The guest comes from its element at 0 K, and any atom that it replaces returns to its own, so no compound limits their chemical potentials. The Fermi level is in the middle of HSE06's gap, and each method has its own lowest charge there. The elements have r²SCAN's structures and magnetic orders in each method, but for weak moments and moves worth under 0.05 eV, and any change that r²SCAN found in a larger supercell is added in each. Unless it's noted otherwise, the r²SCAN and rev-vdW-DF2 values are VASP's, shifted by our DFT code's difference from it on single points in r²SCAN. The HSE06 value comes from the same code and supercells as its levels, with no dispersion forces. The rev-vdW-DF2 value comes from single points in VASP on r²SCAN's structures and spins, at each charge within 0.5 eV of the lowest in r²SCAN. HSE06's and rev-vdW-DF2's formation energies haven't been checked against measurements.", "r²SCAN": {"program": "VASP, shifted towards our DFT code", "charge": 0, "energy_eV": -3.6}, "HSE06": {"no_value": "It isn't settled in this method."}, "rev-vdW-DF2": {"program": "VASP, shifted towards our DFT code", "charge": 0, "energy_eV": -3.59}, "agreement": {"on_the_sign": "they agree", "spread_eV": 0.01, "spread_as_percent_of_the_mean_size": 0}}, "explaining_quantities": {"about": "These are for the first supercell, and the charges that came out stable, except those whose energy is only an estimate. Each functional relaxes from the last one's structure, and stops once it's predicted to gain under 8 meV more (16 in r²SCAN, after its first step), so distances may be a few hundredths of an Å off its own minimum, or still the last one's. One k-point can split bonds that should be equal, by as much as 6% for a soft centre in a narrow gap, and so a splitting of that size doesn't show a real distortion. A guest's move off its site may be false too. Orbitals are Kohn–Sham ones at the supercell's one k-point, which misses the band edges, and count from that functional's own valence-band top with no correction for the cell's charge, so they aren't transition levels. The nearest atoms needn't all be bonded.", "host_band_edges_on_r²SCAN's_structure_with_the_mean_potentials_aligned": {"r²SCAN": {"valence_band_top_eV": 0.0, "conduction_band_bottom_eV": 1.76}, "HSE06": {"valence_band_top_eV": -0.96, "conduction_band_bottom_eV": 2.07}}, "host_static_permittivity_in_r²SCAN_principal_values": [9.4, 9.4], "r²SCAN": {"moments_and_shares": "within VASP's atomic spheres", "nearest_atoms_of_the_replaced_atom_Å": {"O": [2.18, 2.19, 2.19, 2.19, 2.19, 2.19]}, "by_charge": {"+1": {"is_settled": false, "nearest_atoms_Å": {"O": [2.36, 2.36, 2.37, 2.38, 2.38, 2.46, 2.82]}, "guest_off_its_site_Å": 0.01, "largest_move_of_a_host_atom_Å": 0.28, "percent_of_the_trapped_carrier_on_the_guest": 1}, "0": {"nearest_atoms_Å": {"O": [2.37, 2.37, 2.37, 2.38, 2.39, 2.39, 2.83]}, "guest_off_its_site_Å": 0.0, "largest_move_of_a_host_atom_Å": 0.21, "the_cell's_moment_μB": 0, "highest_filled_orbital": {"eV": -0.1, "percent_on_the_guest": 0}, "lowest_empty_orbital": {"eV": 2.88, "percent_on_the_guest": 1}}}}, "HSE06": {"moments_and_shares": "Hirshfeld's and Voronoi's, in our DFT code", "nearest_atoms_of_the_replaced_atom_Å": {"O": [2.18, 2.18, 2.18, 2.18, 2.19, 2.19]}, "by_charge": {"0": {"is_settled": false, "nearest_atoms_Å": {"O": [2.37, 2.37, 2.37, 2.37, 2.38, 2.38, 2.81]}, "guest_off_its_site_Å": 0.01, "largest_move_of_a_host_atom_Å": 0.21, "the_cell's_moment_μB": 0, "highest_filled_orbital": {"eV": -0.11, "percent_on_the_guest": 1}, "lowest_empty_orbital": {"eV": 4.19, "percent_on_the_guest": 0}}}}, "DD-RSH-CAM": {"moments_and_shares": "Hirshfeld's and Voronoi's, in our DFT code", "nearest_atoms_of_the_replaced_atom_Å": {"O": [2.18, 2.18, 2.18, 2.18, 2.19, 2.19]}, "by_charge": {"+2": {"is_settled": false, "nearest_atoms_Å": {"O": [2.24, 2.26, 2.33, 2.43, 2.45, 2.61, 2.69]}, "guest_off_its_site_Å": 0.75, "largest_move_of_a_host_atom_Å": 1.01, "the_cell's_moment_μB": 0, "highest_filled_orbital": {"eV": 0.1, "percent_on_the_guest": 2}, "lowest_empty_orbital": {"eV": 5.39, "percent_on_the_guest": 1}}, "+1": {"is_settled": false, "nearest_atoms_Å": {"O": [2.26, 2.35, 2.36, 2.38, 2.38, 2.53, 2.72]}, "guest_off_its_site_Å": 0.12, "largest_move_of_a_host_atom_Å": 0.25, "the_cell's_moment_μB": 1, "moment_on_the_guest_μB": 0.04, "highest_filled_orbital": {"eV": -0.07, "percent_on_the_guest": 0}, "lowest_empty_orbital": {"eV": 3.29, "percent_on_the_guest": 6}}, "0": {"is_settled": false, "nearest_atoms_Å": {"O": [2.37, 2.38, 2.38, 2.38, 2.38, 2.38, 2.8]}, "guest_off_its_site_Å": 0.03, "largest_move_of_a_host_atom_Å": 0.22, "the_cell's_moment_μB": 0, "highest_filled_orbital": {"eV": -0.05, "percent_on_the_guest": 1}, "lowest_empty_orbital": {"eV": 5.68, "percent_on_the_guest": 0}}}}}, "structure": {"host": {"relaxed_in": "r²SCAN", "relaxed_by": "our DFT code", "cell": {"a": 3.311, "c": 25.765}, "sites": [["Zn", "3a", 0, 0, 0], ["In", "3a", 0, 0, 0.2157], ["Ga", "3a", 0, 0, 0.4317], ["O", "3a", 0, 0, 0.0977], ["O", "3a", 0, 0, 0.3553], ["O", "3a", 0, 0, 0.5074], ["O", "3a", 0, 0, 0.9235]], "starting_structure": "a calculated one from the Materials Project"}, "defect_in_r²SCAN": {"supercell_vectors_Å": [[-4.966, -8.601, 0.0], [4.966, -8.601, 0.0], [-1.655, -4.779, 8.588]], "the_16_nearest_atoms_from_the_guest_by_charge_Å": {"+1, not settled": [["O", -0.02, -2.08, 1.11], ["O", 1.8, 1.06, 1.11], ["O", 1.82, -1.05, -1.11], ["O", -1.85, -1.02, -1.09], ["O", -0.04, 2.12, -1.09], ["O", -1.82, 1.05, 1.27], ["O", 0.0, 0.0, -2.82], ["In", 1.67, -2.9, 0.01], ["In", 3.34, 0.01, 0.01], ["In", -1.69, -2.9, -0.02], ["In", 1.66, 2.91, -0.02], ["In", -3.37, -0.01, 0.06], ["In", -1.68, 2.92, 0.06], ["O", -0.02, 0.01, 3.53], ["Ga", -0.02, 1.94, -3.02], ["Ga", -1.68, -0.95, -3.02]], "0": [["O", -1.82, 1.05, 1.11], ["O", -0.01, -2.09, 1.12], ["O", 1.81, 1.05, 1.12], ["O", 1.83, -1.06, -1.1], ["O", 0.0, 2.12, -1.11], ["O", -1.83, -1.06, -1.11], ["O", 0.0, 0.0, -2.83], ["In", 1.67, -2.91, 0.02], ["In", 3.35, 0.0, 0.02], ["In", -1.68, -2.9, 0.01], ["In", 1.67, 2.91, 0.01], ["In", -3.36, 0.0, 0.02], ["In", -1.68, 2.91, 0.01], ["O", -0.01, 0.01, 3.54], ["Ga", 0.0, 1.94, -3.02], ["Ga", -1.68, -0.96, -3.02]]}}}, "notes": {"on all the methods": ["Charges from +2 to −2 were calculated, in a supercell of 63 atoms whose images lie 9.9 Å apart. There, at one mean-value k-point, away from Γ, VASP relaxed 29 defect structures with PBEsol, and then, with r²SCAN, the best at each charge that the defect held. A relaxation stops, often at its first step in the second functional, once it is predicted to gain under 4 meV more in the first or 8 meV in the second (16 after its first step), and that gain is counted. One that runs out of steps may have up to 50 meV left. The size correction (after Kumagai and Oba) uses a static permittivity of 9.4 to 13.0 by axis. Of the structures in PBEsol, 4 began from random distortions, at a charge of 0. Where PBEsol left other forms near the best there, the lowest few were relaxed in r²SCAN too. That stage found no clearly lower state that is counted.", "An electron that might trap itself beside it wasn't sought.", "Every value leaves out spin–orbit coupling, which in r²SCAN narrows the host's gap by 0.02 eV (1%).", "The host was relaxed with its symmetry kept. On a coarser k-mesh that both codes took, VASP's gap with the supercell's PAW files differs from our DFT code's in HSE06 by −0.051 eV (−1.7%), and in DD-RSH-CAM by −0.065 eV (−1.5%). The conduction-band bottom is set by our DFT code's gap, so depths below it from VASP's cells would change by as much against VASP's own.", "DD-RSH-CAM's share of exact exchange comes from the electronic permittivity in r²SCAN, and wasn't made self-consistent. Fitted to the screening in the random-phase approximation on r²SCAN's bands, its inverse range is 1.45 Å⁻¹.", "The search can still miss a lower structure. In 91 settled defects of a random sample, twelve further random starting structures at each charge that they held lowered the least energy at some Fermi level by over 0.1 eV in 11, in r²SCAN's first supercell. The median of those falls was 0.4 eV (17% of the gap), and the largest 1.9 eV. Counting unstable charges too, 27 of 424 states fell by over 0.1 eV. This record's values include no such further random structures.", "To scale any error here, 0.1 eV is 3.3% of this crystal's gap in HSE06. The tests and other runs of ours that the methods' notes cite mostly used earlier builds of the programs."], "on r²SCAN": ["Aligned by the mean electrostatic potential, HSE06's valence-band top lies 0.96 eV below r²SCAN's, and its conduction-band bottom 0.32 eV above r²SCAN's, whose gap is 1.76 eV with the supercell's settings. Unless it is said below, a deep level stays put while those edges move, so its depth changes by that edge's shift.", "With r²SCAN, VASP also relaxed the states that are stable or nearly so in a larger supercell, of 175 atoms whose images lie 12.8 Å apart, and corrected them likewise. That changed their energies by −0.03 eV at +1 with the hole trapped and −0.10 eV at 0. The results include those changes, while the structures and the relaxation that follows a capture are the first cell's. Any other charge takes the change of the nearest one that was repeated without a trapped carrier. Counting from the valence-band top, the first cell alone gave (+1/0) at 0.41 eV. Not all of that is settled. A still larger cell might move the formation energy by up to as much again, either way.", "At a charge of 0, it has 7 O at 2.37 to 2.83 Å, where In had 6 O at 2.19 Å. At a charge of +1 the defect has the localised hole. 30% of its orbital is on one Zn, with 50% in all on four O nearby. The Zn's 4 bonds to O, of 1.96 to 2.00 Å, change by between −0.04 and +0.01 Å.", "These energies put the crystal 22 meV per atom above its competing phases of other formulas, which is within the functional's error, so it is taken as level with them, which narrows the chemical potentials' range or fixes them.", "The following capture's numbers are only for information, and aren't settled, since the energy of one of its two charges isn't. At a charge of +1 the defect can capture an electron from the conduction-band bottom, which frees 2.69 eV. The atoms then move, by 2.1 amu^½ Å in mass-weighted distance, and give 0.74 eV to phonons, so the emission peaks at 1.94 eV. Of that relaxation, 0.29 eV is the correction for the cell's size, mostly for the ions' polarisation beyond it. The motion and its forces are only those within the cell. By the forces that set off that motion, the phonons' mean energy is 58 meV, and so the Huang–Rhys factor is 13. That makes the band 0.49 eV wide at half its height in the cold, and 0.54 eV at 300 K. The two states' parabolas cross 1.3 eV up, which is the classical barrier to capture without light. Any error in HSE06's gap passes into these energies.", "Where La has a partly filled d or f shell, its levels are less sure, since r²SCAN misplaces such a shell.", "A hole traps itself beside it by 0.34 eV, and in the perfect crystal by perhaps 0.25 eV, so the defect hardly binds it, and the energy and levels at a charge of +1 aren't counted.", "These numbers aren't settled, and are only for information. With the Fermi level at the valence-band top, the formation energy came out at 2.06 eV at a charge of +2 and 0.97 eV at +1. A localised carrier's energy is from an orbital of the distorted cell without it, and moves with its band edge from r²SCAN to HSE06. Counted from the valence-band top, the runs put the level (+1/0) at 0.34 eV.", "O₂ is taken as no richer than at 1000 K and 1 bar, and all else is at 0 K.", "In GaN, two holes that spread as far over their neighbours as this one still came out about 0.2 eV too deep, or 6% of its gap, in the larger supercell. HSE06 often makes so wide a gap too narrow, by a few tenths of an eV or, in the widest, by over 2 eV, so levels may lie further from one edge or both than is given, and one just inside the true gap may be missed. The edges' error also passes into the formation energies of charged states, and of those with a shallow or localised carrier.", "The chemical potentials rest on energies at 0 K in r²SCAN, by our DFT code, of the elements, the host and any competing phases, each relaxed within its symmetry and searched for lower magnetic states in small cells. Those phases were picked from lists of known and predicted crystals by earlier calculations and learned potentials' estimates, so one may have been missed. Unmeasured cells that seem to be only the host with a little of the guest weren't counted.", "The formation energy depends only on the difference between the two chemical potentials, and other pairs may give the same.", "The potentials depend on a compound of which our lists have no measured structure. If it isn't really so stable, the defect would usually cost less.", "Only the nearest neighbours are listed, so longer bonds may be left out."], "on HSE06": ["Our DFT code then relaxed the perfect cell and four of the defect's structures in HSE06, on the same lattice. The perfect cell's atoms moved by up to 0.01 Å, which gained 0.02 eV, and the defect's structures were given the same moves beforehand. The valence-band top and the gap of 3.06 eV are HSE06's by our DFT code for the crystal's own cell, whose atoms were relaxed likewise, but on a k-mesh and with its symmetry kept. That widened the gap by 0.03 eV.", "At each structure's end our DFT code searched for a lower electronic state, with the net spin free. The atoms were held in that search, so it can miss a state that is lower only once they have moved. For the states that count it found none more than 0.03 eV lower.", "At a charge of +1 the defect was also relaxed from the structure and spin that it has in DD-RSH-CAM, which gave no clearly lower state that it holds tightly.", "With r²SCAN, VASP also relaxed the states that are stable or nearly so in a larger supercell, of 175 atoms whose images lie 12.8 Å apart, and corrected them likewise. That changed their energies by −0.03 eV at +1 and −0.10 eV at 0. HSE06 wasn't run in that cell, and its energies at those charges are given the same changes. Any other charge takes the change of the nearest one that was repeated without a trapped carrier. Where its own hole is spread and not trapped, that state takes the change of the one without it.", "Its levels in HSE06 aren't settled, since the study in r²SCAN, with self-interaction taken out, traps a hole on it, and the hybrid binds it less than that study does, and by under 0.6 eV if at all, starting from a structure from that study.", "Counting from the valence-band top, the study from r²SCAN's energies, in HSE06's gap of 3.03 eV on r²SCAN's structure, has (+1/0) at 0.34 eV. That study's energy at a charge of +1 isn't plain r²SCAN's, whose self-interaction tends to spread a carrier. The trapped hole's energy is taken from its orbital, as calculated in the same structure without that carrier. Not all of that study's levels are settled.", "These further numbers aren't settled. By HSE06's own states, at +2, +1 and 0, (+1/0) lies 0.10 eV above the valence-band top. The energy of so spread a hole depends on the cell. At its one k-point, the perfect crystal's highest filled level lies 0.13 eV below the valence-band top, and the hole gains up to 0.18 eV by exchange with itself."], "on DD-RSH-CAM": ["Our DFT code then relaxed the perfect cell and three of the defect's structures in DD-RSH-CAM, on the same lattice. The perfect cell's atoms moved by up to 0.02 Å, which gained 0.06 eV, and the defect's structures were given the same moves beforehand. The valence-band top and the gap of 4.49 eV are DD-RSH-CAM's by our DFT code for the crystal's own cell, whose atoms were relaxed likewise, but on a k-mesh and with its symmetry kept. That widened the gap by 0.06 eV. DD-RSH-CAM's share of exact exchange falls from 100% at short range to 24% at long range, which is the inverse of the crystal's electronic permittivity, and is half way between at 0.3 Å.", "The study in r²SCAN has these doubts. A hole traps itself beside it by 0.34 eV, and in the perfect crystal by perhaps 0.25 eV, so the defect hardly binds it, and the energy and levels at a charge of +1 aren't counted. The hybrid started only from its structures, so a level beside a charge of +1 isn't settled here either.", "At a charge of +2, some of the holes are in a bond between the host's own O atoms. In DD-RSH-CAM the lowest such bond that we found in the perfect crystal, calculated likewise, has its own level (+2/0) 1.17 eV above the valence-band top. The defect's state in DD-RSH-CAM lies 0.62 eV higher than it would with such holes in such bonds far away (by that bond's energy in the first supercell), so they are taken as the host's, and that method counts no charge from +2 up. Whether a charge more positive than +1 is stable isn't known.", "At each structure's end our DFT code searched for a lower electronic state, with the net spin free. The atoms were held in that search, so it can miss a state that is lower only once they have moved. For the states that count it found none more than 0.03 eV lower.", "With r²SCAN, VASP also relaxed the states that are stable or nearly so in a larger supercell, of 175 atoms whose images lie 12.8 Å apart, and corrected them likewise. That changed their energies by −0.03 eV at +1 and −0.10 eV at 0. DD-RSH-CAM wasn't run in that cell, and its energies at those charges are given the same changes. Any other charge takes the change of the nearest one that was repeated without a trapped carrier. Where its own hole is spread and not trapped, that state takes the change of the one without it.", "As the Fermi level rises through the gap, the defect's charge seems to go from +2 to +1, then 0. (+2/+1) isn't settled, and came out 0.53 eV above the valence-band top and 3.96 eV below the conduction-band bottom. (+1/0) isn't settled, and came out 1.07 eV above the valence-band top and 3.41 eV below the conduction-band bottom. No negative state was found to be stable in the gap.", "Counting from the valence-band top, the study from r²SCAN's energies, in HSE06's gap of 3.0 eV, has (+1/0) at 0.34 eV. That puts (+1/0) 2.69 eV below HSE06's conduction-band bottom. That study's energy at a charge of +1 isn't plain r²SCAN's, whose self-interaction tends to spread a carrier. The trapped hole's energy is taken from its orbital, as calculated in the same structure without that carrier. Not all of that study's levels are settled.", "At a charge of 0, it has 7 O at 2.37 to 2.80 Å, where In had 6 O at 2.18 Å. At a charge of +1, with one unpaired electron and 85% of the atoms' spin on one O, it has 7 O at 2.26 to 2.72 Å, where In had 6 O at 2.18 Å. At a charge of +2, it has 7 O at 2.24 to 2.69 Å, where In had 6 O at 2.18 Å, and lies 0.8 Å off the site, and 2 O atoms have moved 0.9 to 1.0 Å off their sites, and two O have formed a bond of 1.45 Å.", "The defect's own relaxation in DD-RSH-CAM gained 0.15 eV at +2, 0.53 eV at +1 and 0.01 eV at 0. With self-interaction taken out, the study in r²SCAN traps a hole 0.34 eV from the valence-band top, at a charge of +1. Methods can differ by half an eV or more on such a carrier, even on one structure.", "The following capture's numbers are only for information, and aren't settled, since its level isn't. At a charge of +1 the defect can capture an electron from the conduction-band bottom, which frees 3.41 eV. The atoms then move, by 3.1 amu^½ Å in mass-weighted distance, and give 1.14 eV to phonons, so the emission peaks at 2.27 eV. Of that relaxation, 0.31 eV is the correction for the cell's size, mostly for the ions' polarisation beyond it. The motion and its forces are only those within the cell. By the forces that set off that motion, the phonons' mean energy is 43 meV, and so the Huang–Rhys factor is 26. That makes the band 0.52 eV wide at half its height in the cold, and 0.63 eV at 300 K. The two states' parabolas cross 1.1 eV up, which is the classical barrier to capture without light. Any error in DD-RSH-CAM's gap passes into these energies.", "Where La has a partly filled d or f shell, its levels are less sure, since its starting structures and spins come from semilocal functionals, and a hybrid too can misplace such a shell.", "In our tests on oxides of Zn, Cd or main-group metals, DD-RSH-CAM's gap was usually wider than the measured one, in nine of them by 0.7 eV on average. So this gap may be too wide, and levels may lie nearer one edge or both than is given.", "The search can miss holes that are trapped on separate anions, and the hybrid was given a further start for them only where its notes say so, on one choice of atoms. So a state with several holes may lie lower than any here, by some tenths of an eV or more, which would move or add levels on the valence band's side.", "This La has no valence electron left to give once the defect's charge is 0, so at +2 the further holes are on the host's atoms.", "Only the nearest neighbours are listed, so longer bonds may be left out."]}, "run_times": ["HSE06 single point, with a search for lower states, in our DFT code (63 atoms): 171 s on 8 vCPUs (AMD EPYC).", "HSE06 relaxation, with a search for lower states, in our DFT code (63 atoms): 124 s on 8 vCPUs (AMD EPYC).", "HSE06 band edges of the host in our DFT code (7 atoms): 11 s on 16 vCPUs (AMD EPYC).", "HSE06 relaxation of the host's own cell in our DFT code (7 atoms): 36 s on 8 vCPUs (AMD EPYC).", "HSE06 band edges of the host in our DFT code (7 atoms): 19 s on 8 vCPUs (AMD EPYC).", "HSE06 relaxation, with a search for lower states, in our DFT code, 4 runs (63 atoms): 16 to 38 s each on one H100.", "DD-RSH-CAM single point, with a search for lower states, in our DFT code (63 atoms): 296 s on 8 vCPUs (AMD EPYC).", "DD-RSH-CAM relaxation, with a search for lower states, in our DFT code (63 atoms): 214 s on 8 vCPUs (AMD EPYC).", "DD-RSH-CAM band edges of the host in our DFT code (7 atoms): 19 s on 16 vCPUs (AMD EPYC).", "DD-RSH-CAM relaxation of the host's own cell in our DFT code (7 atoms): 60 s on 8 vCPUs (AMD EPYC).", "DD-RSH-CAM band edges of the host in our DFT code (7 atoms): 63 s on 8 vCPUs (Intel Xeon).", "DD-RSH-CAM relaxation, with a search for lower states, in our DFT code, 3 runs (63 atoms): 25 to 62 s each on one H100.", "DD-RSH-CAM single point, with a search for lower states, in our DFT code (63 atoms): 14 s on one H100.", "r²SCAN single point, with a search for lower states, in our DFT code, 3 runs (63 atoms): 30 to 108 s each on 8 vCPUs (AMD EPYC, Intel Xeon).", "r²SCAN single point of a reference in our DFT code, 2 runs (1 to 4 atoms): 4 to 5 s each on 8 vCPUs (AMD EPYC)."]}